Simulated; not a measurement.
{"material": "LaZn on ZnO(10-10)", "family": "contacts to zinc oxide and gallium oxide", "design": {"semiconductor": "ZnO", "face": "(10-10)", "contact": "LaZn"}, "name": "LaZn on ZnO(10-10)", "semiconductor": "ZnO", "semiconductor_face": "(10-10)", "contact": "LaZn", "contact_structure": "relaxed from COD 9008827", "contact_space_group": "Pm-3m", "spin": "none, so any magnetic order is left out", "terminating_element": null, "segregated_element": null, "method": "Periodic cells of alternating semiconductor and contact, each with two interfaces and its own orientation of the contact, which takes the strain. The learned potential PET-MAD chose each cell's endings and arrangement. Our DFT code then relaxed all but the semiconductor's middle in r²SCAN (PAW, 480 eV). A barrier joins r²SCAN's Fermi level to the bulk's HSE06 band edges through the electrostatic potential in that middle, with spin–orbit coupling in the valence edge. It and the interface energy are means of the cell's two interfaces. The interface energy is against the bulk semiconductor and the strained contact, whose strain energy is the learned potential's, at the chemical potentials given, which are in the middle of any range that is left free, and against the pure element for any added atoms. That with no reservoir has each cell at the potentials that favour it least, of those that the two crystals allow. A relaxation has settled once its forces are under 0.12 eV/Å and the next step promises under 0.03 eV, or once they are under 0.35 eV/Å and two steps have gained under 0.03 eV.", "check_against_measurements": {"summary": "This method failed its comparison with measurements on such contacts. Against published electron barriers of 28 contacts on ZnO and β-Ga₂O₃, it was 0.57 eV off (root mean square), and 0.28 eV too low on average. The difference between two contacts was 0.75 eV off, which is worse than the 0.25 eV of predicting none, as it makes barriers vary with the metal far more than measured ones do. Compounds and interface energies are unchecked. That comparison came before the search was made to favour stoichiometric faces, and a rerun of most of its cases was still worse than predicting none. The calculated gaps of ZnO and β-Ga₂O₃ are only 2.50 and 4.19 eV, against a measured 3.35 (as quoted in Allen's thesis, University of Canterbury, 2008) and 4.88 (as quoted by Mock et al., Physical Review B 96, 245205, 2017), so hole barriers are probably too low. So these values are this method's, and aren't known to be a real contact's.", "properties": {}}, "notes": ["every interface is clean and at 0 K; the search lets the outer 3 to 4 Å of each crystal mix, which for a reactive metal can take up most or all of the contact, as that may be only 11 Å thick", "the search is short and can miss the lowest arrangement, and the barriers have no image lowering or band bending", "the k-mesh is shifted to leave out the zone's centre, so states at a band's very edge aren't sampled; a negative barrier means that the Fermi level lies in the band, and its size is rough", "VASP supplied the band edges' small steps from the k-mesh to the true extrema, and the spin–orbit shift", "in choosing the cells, any more or less O than a stoichiometric face has was priced at whichever end of the semiconductor's range of chemical potentials favours it least"], "caution": "Some of these results are doubtful; see the notes after them.", "electron_barrier_eV": -0.17, "hole_barrier_eV": 2.67, "hse06_band_gap_eV": 2.5, "interface_energy_J_per_m2": -2.19, "interface_energy_with_no_reservoir_J_per_m2": -1.93, "values_are": "means over the cells", "cells_without_a_result": 0, "barrier_standard_error_eV": 0.27, "barrier_standard_error_is": "from the 0.27 eV by which such a contact's cells usually scatter", "chemical_potentials_against_the_elements_eV": {"Zn": -0.34, "O": -2.94, "La": -0.34}, "cells": [{"contact_face": "(111)", "contact_strains_percent": [5.7, -1.5], "area_angstrom2": 50.8, "formula": "La14O47Zn56", "electron_barrier_eV": -0.17, "hole_barrier_eV": 2.67, "interface_energy_J_per_m2": -2.19, "rough_electron_barriers_at_the_semiconductors_upper_and_lower_faces_from_the_field_in_its_middle_eV": [-0.24, -0.1], "k_mesh": [6, 4, 1], "largest_force_eV_per_angstrom": 0.07, "relaxation_settled": true, "thickest_mixed_layer_angstrom": 4.8, "contact_atoms": 26, "contact_atoms_over_3.6_angstrom_from_the_semiconductors": 6, "structure_from_the_learned_potential": {"lattice_angstrom": [[0.0, 5.226, 0.0], [-9.716, 0.0, 0.0], [-2.699, 0.677, 34.666]], "species": ["Zn", "Zn", "Zn", "Zn", "Zn", "La", "La", "Zn", "O", "La", "O", "O", "O", "Zn", "La", "O", "Zn", "Zn", "O", "Zn", "O", "Zn", "O", "Zn", "O", "Zn", "O", "Zn", "O", "Zn", "Zn", "O", "Zn", "O", "Zn", "O", "Zn", "O", "Zn", "O", "Zn", "O", "Zn", "O", "Zn", "O", "Zn", "O", "Zn", "O", "Zn", "O", "Zn", "O", "Zn", "O", "Zn", "O", "Zn", "O", "Zn", "O", "Zn", "O", "Zn", "O", "Zn", "O", "Zn", "O", "Zn", "O", "Zn", "O", "Zn", "O", "Zn", "O", "Zn", "O", "Zn", "Zn", "O", "O", "Zn", "O", "Zn", "Zn", "O", "O", "Zn", "Zn", "O", "O", "O", "Zn", "La", "O", "La", "La", "O", "La", "Zn", "O", "Zn", "Zn", "Zn", "La", "La", "Zn", "Zn", "La", "La", "Zn", "Zn", "La", "La"], "cartesian_positions_angstrom": [[-5.152, 4.244, -14.669], [-0.631, 2.98, -14.135], [-8.088, 1.651, -14.169], [-2.801, 4.323, -13.987], [-0.628, 0.385, -13.993], [-4.75, 1.646, -12.296], [-7.676, 4.156, -12.075], [-9.431, 1.555, -11.881], [-5.835, 5.243, -11.222], [-1.725, 4.395, -10.893], [-6.365, 2.625, -10.921], [-9.426, 3.369, -10.808], [-3.426, 2.78, -10.781], [-7.125, 1.145, -9.838], [-5.096, 3.845, -9.394], [-3.251, 0.126, -9.34], [0.015, 2.065, -9.251], [-2.444, 1.876, -9.223], [-3.262, 3.036, -7.614], [-9.71, 0.048, -7.545], [-9.662, 3.311, -7.581], [-6.651, 0.243, -7.515], [-6.41, 3.402, -7.434], [-3.193, 5.074, -7.328], [-4.877, 0.566, -6.583], [-8.048, 2.727, -6.573], [-1.611, 0.596, -6.52], [-1.547, 2.602, -6.569], [-8.198, 0.731, -6.47], [-4.873, 2.542, -6.485], [-4.867, -0.004, -4.655], [-4.846, 3.24, -4.68], [-1.612, -0.008, -4.624], [-1.622, 3.234, -4.723], [-8.102, 0.015, -4.637], [-8.096, 3.266, -4.681], [-6.478, 2.62, -3.74], [-6.478, 0.64, -3.74], [-3.239, 2.62, -3.74], [-3.239, 0.64, -3.74], [0.0, 2.62, -3.74], [0.0, 0.64, -3.74], [-3.239, 0.008, -1.87], [-3.239, 3.253, -1.87], [0.0, 0.008, -1.87], [0.0, 3.253, -1.87], [-6.478, 0.008, -1.87], [-6.478, 3.253, -1.87], [-4.858, 2.62, -0.935], [-4.858, 0.64, -0.935], [-1.619, 2.62, -0.935], [-1.619, 0.64, -0.935], [-8.097, 2.62, -0.935], [-8.097, 0.64, -0.935], [-1.619, 0.008, 0.935], [-1.619, 3.253, 0.935], [-8.097, 0.008, 0.935], [-8.097, 3.253, 0.935], [-4.858, 0.008, 0.935], [-4.858, 3.253, 0.935], [-3.239, 2.62, 1.87], [-3.239, 0.64, 1.87], [0.0, 2.62, 1.87], [0.0, 0.64, 1.87], [-6.478, 2.62, 1.87], [-6.478, 0.64, 1.87], [0.0, 0.008, 3.74], [0.0, 3.253, 3.74], [-6.478, 0.008, 3.74], [-6.478, 3.253, 3.74], [-3.239, 0.008, 3.74], [-3.239, 3.253, 3.74], [-1.624, 2.592, 4.635], [-1.612, 0.611, 4.703], [-8.087, 2.622, 4.617], [-8.11, 0.647, 4.675], [-4.865, 2.616, 4.64], [-4.852, 0.639, 4.698], [-8.099, 5.236, 6.501], [-4.901, 3.298, 6.509], [-1.671, 5.141, 6.53], [-4.784, 0.052, 6.588], [-8.055, 3.257, 6.512], [-1.615, 3.157, 6.571], [-3.336, 2.598, 7.349], [-6.491, 0.663, 7.425], [-9.638, 2.504, 7.299], [-6.468, 2.655, 7.497], [-3.16, 0.631, 7.565], [-0.071, 0.5, 7.596], [-6.644, -0.047, 9.326], [-8.984, 4.779, 9.215], [-3.503, 2.782, 9.373], [-9.521, 2.92, 9.24], [-6.246, 3.234, 9.46], [-5.025, 1.634, 9.8], [-1.641, 1.483, 9.651], [-2.113, 4.758, 10.92], [-4.242, 4.224, 11.053], [-7.959, 2.345, 11.009], [-0.331, 1.578, 11.657], [-0.581, 4.779, 12.572], [-4.542, 1.919, 13.094], [-8.417, 3.395, 13.088], [-6.447, 3.58, 13.675], [-6.541, 0.78, 13.957], [-2.339, 2.133, 14.268], [-8.991, 2.484, 15.197], [-3.902, 4.745, 15.207], [-0.949, 5.135, 15.68], [-5.635, 2.274, 15.801], [-7.137, 4.968, 16.969], [-2.484, 2.344, 17.504], [-8.865, 2.334, 18.785], [-4.118, 4.98, 18.402], [-5.839, 2.368, 18.902], [-0.857, 4.941, 18.691]]}, "structure_relaxed_in_r2scan": {"lattice_angstrom": [[0.0, 5.226, 0.0], [-9.716, 0.0, 0.0], [-2.672, 0.733, 34.807]], "species": ["Zn", "Zn", "Zn", "Zn", "Zn", "La", "La", "Zn", "O", "La", "O", "O", "O", "Zn", "La", "O", "Zn", "Zn", "O", "Zn", "O", "Zn", "O", "Zn", "O", "Zn", "O", "Zn", "O", "Zn", "Zn", "O", "Zn", "O", "Zn", "O", "Zn", "O", "Zn", "O", "Zn", "O", "Zn", "O", "Zn", "O", "Zn", "O", "Zn", "O", "Zn", "O", "Zn", "O", "Zn", "O", "Zn", "O", "Zn", "O", "Zn", "O", "Zn", "O", "Zn", "O", "Zn", "O", "Zn", "O", "Zn", "O", "Zn", "O", "Zn", "O", "Zn", "O", "Zn", "O", "Zn", "Zn", "O", "O", "Zn", "O", "Zn", "Zn", "O", "O", "Zn", "Zn", "O", "O", "O", "Zn", "La", "O", "La", "La", "O", "La", "Zn", "O", "Zn", "Zn", "Zn", "La", "La", "Zn", "Zn", "La", "La", "Zn", "Zn", "La", "La"], "cartesian_positions_angstrom": [[-5.144, 4.221, -14.69], [-0.636, 2.993, -14.184], [-8.161, 1.663, -14.246], [-2.808, 4.287, -14.03], [-0.652, 0.358, -14.013], [-4.788, 1.64, -12.302], [-7.701, 4.181, -12.097], [-9.486, 1.571, -11.943], [-5.894, 5.261, -11.174], [-1.758, 4.378, -10.926], [-6.422, 2.631, -10.927], [-9.464, 3.332, -10.871], [-3.447, 2.743, -10.776], [-7.193, 1.145, -9.824], [-5.129, 3.82, -9.398], [-3.261, 0.124, -9.342], [0.018, 2.036, -9.311], [-2.45, 1.885, -9.201], [-3.261, 3.065, -7.589], [-9.677, 0.047, -7.528], [-9.654, 3.32, -7.598], [-6.627, 0.307, -7.524], [-6.392, 3.461, -7.385], [-3.183, 5.094, -7.345], [-4.845, 0.597, -6.552], [-8.038, 2.759, -6.589], [-1.591, 0.606, -6.532], [-1.53, 2.613, -6.6], [-8.192, 0.767, -6.458], [-4.864, 2.567, -6.475], [-4.87, -0.002, -4.668], [-4.847, 3.247, -4.65], [-1.61, -0.005, -4.645], [-1.619, 3.233, -4.728], [-8.1, 0.017, -4.653], [-8.097, 3.272, -4.667], [-6.478, 2.62, -3.74], [-6.478, 0.64, -3.74], [-3.239, 2.62, -3.74], [-3.239, 0.64, -3.74], [0.0, 2.62, -3.74], [0.0, 0.64, -3.74], [-3.239, 0.008, -1.87], [-3.239, 3.253, -1.87], [0.0, 0.008, -1.87], [0.0, 3.253, -1.87], [-6.478, 0.008, -1.87], [-6.478, 3.253, -1.87], [-4.858, 2.62, -0.935], [-4.858, 0.64, -0.935], [-1.619, 2.62, -0.935], [-1.619, 0.64, -0.935], [-8.097, 2.62, -0.935], [-8.097, 0.64, -0.935], [-1.619, 0.008, 0.935], [-1.619, 3.253, 0.935], [-8.097, 0.008, 0.935], [-8.097, 3.253, 0.935], [-4.858, 0.008, 0.935], [-4.858, 3.253, 0.935], [-3.239, 2.62, 1.87], [-3.239, 0.64, 1.87], [0.0, 2.62, 1.87], [0.0, 0.64, 1.87], [-6.478, 2.62, 1.87], [-6.478, 0.64, 1.87], [0.0, 0.008, 3.74], [0.0, 3.253, 3.74], [-6.478, 0.008, 3.74], [-6.478, 3.253, 3.74], [-3.239, 0.008, 3.74], [-3.239, 3.253, 3.74], [-1.625, 2.588, 4.656], [-1.612, 0.606, 4.701], [-8.085, 2.615, 4.628], [-8.11, 0.641, 4.663], [-4.866, 2.609, 4.648], [-4.852, 0.634, 4.687], [-8.117, 5.214, 6.493], [-4.909, 3.286, 6.499], [-1.669, 5.141, 6.561], [-4.788, 0.041, 6.6], [-8.059, 3.237, 6.508], [-1.616, 3.154, 6.575], [-3.346, 2.583, 7.36], [-6.507, 0.648, 7.377], [-9.635, 2.489, 7.322], [-6.466, 2.634, 7.513], [-3.173, 0.63, 7.544], [-0.05, 0.496, 7.58], [-6.614, 0.004, 9.278], [-9.024, 4.815, 9.245], [-3.573, 2.812, 9.332], [-9.484, 2.925, 9.239], [-6.308, 3.278, 9.417], [-5.091, 1.726, 9.98], [-1.666, 1.639, 9.793], [-1.972, 4.702, 10.792], [-4.183, 4.324, 11.01], [-7.938, 2.34, 11.01], [-0.335, 1.626, 11.735], [-0.566, 4.77, 12.55], [-4.568, 1.855, 12.8], [-8.37, 3.396, 13.125], [-6.355, 3.554, 13.638], [-6.452, 0.758, 14.036], [-2.444, 2.147, 14.169], [-8.971, 2.524, 15.164], [-3.88, 4.781, 15.226], [-0.917, 5.161, 15.794], [-5.642, 2.314, 15.893], [-7.183, 5.013, 17.042], [-2.57, 2.337, 17.55], [-8.894, 2.346, 18.858], [-4.151, 5.001, 18.438], [-5.821, 2.396, 19.02], [-0.868, 4.978, 18.884]]}}], "notes_on_the_results": {"notes": ["in cell 1 one or more of the contact's atoms have at least four O neighbours, as in their oxide, which the mixed layer's thickness can miss; the barrier is that of this reacted interface", "at electron barriers under 0.37 eV the Fermi level is inside r²SCAN's own conduction band, whose electrons may hold the barrier up", "in its cell the two crystals have mixed, so the interface isn't abrupt: the barrier there is that of the mixed layer found, and not of the contact's own crystal and face, and the interface energy includes the heat of that reaction, as far as this thin cell and short search let it go", "the search could add or remove atoms at the chemical potentials given, as if from a reservoir, and the interface energy includes what that gained; had the two crystals been their only source, with pure elements left over, the same cells would give −1.93 J/m², or less if those elements reacted in turn"]}, "run_times": ["structure search with the learned potential PET-MAD (117 atoms): 587 s on 16 vCPUs (AMD EPYC).", "r²SCAN relaxation in our DFT code (117 atoms): 285 s on 16 vCPUs (Intel Xeon).", "r²SCAN single point in our DFT code (117 atoms): 493 s on 16 vCPUs (Intel Xeon)."]}